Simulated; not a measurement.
{"property": "formation energy and charge levels of a defect in a 2D semiconductor or insulator", "host": "monolayer arsenene (buckled honeycomb)", "formula": "As", "defect": "an adatom of F", "symbol": "F_ad", "series": ["Adatoms on monolayer arsenene, with what is put in changing", "Monolayers with F as an adatom, with the host changing"], "method": "Plane-wave PAW DFT in our DFT code, on a free-standing monolayer that repeats only in its plane, with no symmetry and no vibrations. r²SCAN+rVV10 made 99 rough relaxations in a cell of 32 sites at one k-point, from different sites, remade bonds, random moves and net spins, and from the lowest neutral shapes among 120 relaxations in the learned potential PET-MAD and in another. r²SCAN+rVV10 relaxed the lowest few at each charge in the main cell of 72 sites at Γ, and HSE06, which has no dispersion here, relaxed the lowest few of those, and each charge's shape at the next. r²SCAN+rVV10 also tried HSE06's lowest. rev-vdW-DF2 relaxed only r²SCAN+rVV10's lowest, or failing that HSE06's. Each of these three functionals has its own lattice, which is held. Forces were brought under 0.025 eV/Å. The charges from −2 to +2 were tried. The screened hybrid is a single point on HSE06's structure. It is r²SCAN with a share of exact exchange that follows the sheet's calculated screening, from 8% at short range to 100% at long range. Spin–orbit coupling is only in the values that name it, which are single points with any moment along the normal. Each listed charge's lowest state in the main cell was tested by our DFT code's search for lower electronic states. A charged cell is corrected to a lone defect by our own form of the dielectric-slab correction (after Komsa and others, Phys. Rev. X 4, 031044), with r²SCAN+rVV10's static polarisabilities and the far atoms' potentials.", "lab_check_and_known_error": "This kind missed its lab check for levels, sites and ionisation energies, and passed it for the type of doping. The levels were measured by tunnelling in Mo and W dichalcogenides on substrates, while these sheets are free, and are themselves uncertain by 0.1 to 0.35 eV. With spin–orbit shifts added, HSE06's one-electron levels missed 21 measured depths by 0.30 eV on average (14% of the gap, against a mark of 10%), mostly by being shallower, and ordered 87% of clearly different pairs rightly. Its charge transition levels missed 12 by 0.29 eV (15%), the screened hybrid's by 0.27 (14%), and both ordered only 55% rightly. HSE06 had the measured type of doping in 24 of 26 cases, and the site, shape or spin in 10 of 14, some of them measured on thicker crystals, and two hosts' ionisation energies missed by 3% on average. Before doubtful measurements were set aside those were 25 of 29, 10 of 15 and, for three hosts, 6%. No formation energy was checked against a measurement. In r²SCAN+rVV10, and mostly in Mo and W dichalcogenides, a cell about twice as large moved formation energies and levels by 0.02 eV on average (under 1% of the mean energy or gap), though a shallow carrier's can move by 0.2. In that functional VASP repeated 49 formation energies to 0.02 eV on average (0.7% of their mean size), and 99 levels to under 0.01 eV (0.3% of the gap). In 59 cases from across this kind, a search with three times the starts found an HSE06 state that was over 0.1 eV lower (4% of a typical gap) at 10 of 195 charges, by up to 0.85 eV, though at none in a Mo or W dichalcogenide.", "definitions": "A defect counts as named while its guests stay near their sites and no other atom leaves its own by most of a bond. Other defects of the same atoms, such as swaps, weren't searched in full. Charge transition levels are thermodynamic, between the lowest shapes and spins found at each charge, and include the weakly screened energy of charging a sheet in vacuum. Of the band gaps, only the screened hybrid's and G₀W₀'s have that energy too, so a level just beyond another method's edge (a negative depth) can be inside a free sheet's gap. The screened hybrid's depths can be a few tenths of an eV too large, as its gap is mostly wider than G₀W₀'s and lacks spin–orbit coupling. A substrate or a dielectric would narrow the gap, and make donors and acceptors shallower. A carrier spreads over the cell if its mean weight on the outer half of the atoms is over 60% of that on all. A charge that is only such a carrier isn't counted, and a method that doesn't hold a charge has no value for its levels. A defect that is positive at mid-gap acts as a donor, and one that is negative as an acceptor, while a neutral one may still be a deep trap. There two charges are given where a level lies within 0.1 eV, and a neutral defect's spread carrier counts as given up. The screening length is 2π times the in-plane polarisability. One-electron levels are Kohn–Sham eigenvalues above that method's valence band, aligned by the far atoms with no charge correction. They're among the ten bands on either side of the last filled one, less those that spread over the cell. Without spin or spin–orbit coupling each holds two electrons. HSE06's solid reservoirs have r²SCAN+rVV10's cells, which are scaled to its own minimum unless they hold layers, chains or molecules. In a limit that is rich in one of the host's elements, the monolayer sets the other's, and no further compound is considered. A method in which the monolayer is unstable against its elements has no such limits. Heights count from the bent sheet, and nearest atoms are in Å from the defect's middle, with z along the normal. Moments are Hirshfeld's. A small v is a vacancy.", "notes": ["F_ad(-1) is counted, in r²SCAN+rVV10 and the runs that start from it, with another shape. There: One F lies 1.30 Å beyond the sheet's outer plane of atoms, in a hollow, with 3 As at 2.37 and 2.40 (×2) Å. The sheet bends by 0.2 Å across the cell.", "At the charge +2, r²SCAN+rVV10 didn't hold a further hole at the defect.", "At the charge -2, r²SCAN+rVV10 didn't hold a further electron at the defect."], "host_values": {"lattice_constants_Å": {"HSE06": [3.566], "r²SCAN+rVV10": [3.562], "rev-vdW-DF2": [3.593]}, "bonds_in_HSE06_Å": {"As–As": [2.47]}, "band_gap_eV": {"HSE06": 2.27, "screened hybrid": 3.08, "r²SCAN+rVV10": 1.92, "rev-vdW-DF2": 1.56, "r²SCAN+rVV10 with spin–orbit coupling": 1.8, "G₀W₀ from r²SCAN, on HSE06's structure": 3.05}, "valence_band_from_the_vacuum_eV": {"HSE06": -5.86, "screened hybrid": -6.29, "r²SCAN+rVV10": -5.67, "rev-vdW-DF2": -5.49, "r²SCAN+rVV10 with spin–orbit coupling": -5.54}, "static_screening_length_in_r²SCAN+rVV10_Å": 25.6}, "formation_energy_when_neutral_eV": {"from F₂ gas": {"HSE06": -1.6, "r²SCAN+rVV10": -1.79, "rev-vdW-DF2": -1.81}}, "energy_released_as_the_free_neutral_atom_joins_the_sheet_eV": {"HSE06": 2.38, "r²SCAN+rVV10": 2.65, "rev-vdW-DF2": 2.99}, "charge_with_the_Fermi_level_at_mid_gap": {"HSE06": "0", "screened hybrid": "0", "r²SCAN+rVV10": "0", "rev-vdW-DF2": "0 or -1"}, "charges_stable_within_the_gap": {"HSE06": [1, 0, -1], "screened hybrid": [1, 0, -1]}, "charge_transition_levels": [{"transition": "(+1/0)", "caution": "Some of these results are doubtful; see the notes after them.", "from_the_vacuum_eV": {"HSE06": -5.12, "screened hybrid": -5.23, "r²SCAN+rVV10": -5.22, "rev-vdW-DF2": -5.29, "r²SCAN+rVV10 with spin–orbit coupling": -5.22}, "above_the_valence_band_eV": {"HSE06": 0.74, "screened hybrid": 1.06, "r²SCAN+rVV10": 0.45, "rev-vdW-DF2": 0.2, "r²SCAN+rVV10 with spin–orbit coupling": 0.33}, "below_the_conduction_band_eV": {"HSE06": 1.53, "screened hybrid": 2.02, "r²SCAN+rVV10": 1.47, "rev-vdW-DF2": 1.36, "r²SCAN+rVV10 with spin–orbit coupling": 1.47}, "notes_on_the_results": {"caution": ["The defect overlaps its images, so this value depends on the cell's size. In r²SCAN+rVV10 it moves by +0.12 eV from Γ to the zone's boundary."]}}, {"transition": "(0/-1)", "caution": "Some of these results are doubtful; see the notes after them.", "from_the_vacuum_eV": {"HSE06": -4.51, "screened hybrid": -4.54, "r²SCAN+rVV10": -4.55, "rev-vdW-DF2": -4.63, "r²SCAN+rVV10 with spin–orbit coupling": -4.55}, "above_the_valence_band_eV": {"HSE06": 1.35, "screened hybrid": 1.75, "r²SCAN+rVV10": 1.12, "rev-vdW-DF2": 0.86, "r²SCAN+rVV10 with spin–orbit coupling": 1.0}, "below_the_conduction_band_eV": {"HSE06": 0.92, "screened hybrid": 1.33, "r²SCAN+rVV10": 0.8, "rev-vdW-DF2": 0.7, "r²SCAN+rVV10 with spin–orbit coupling": 0.8}, "notes_on_the_results": {"caution": ["At the charge -1, r²SCAN+rVV10 has another shape or spin than HSE06, and rev-vdW-DF2 starts from that."]}}], "agreement_of_the_methods": "HSE06, r²SCAN+rVV10 and rev-vdW-DF2 agree on the sign of the formation energy from the elements, and span 0.21 eV, or 12% of the largest. HSE06, screened hybrid, r²SCAN+rVV10 and rev-vdW-DF2 agree on its charge at mid-gap, though a level lies close to there. From the vacuum, the 4 functionals' (+1/0) levels span 0.17 eV, or 7% of HSE06's gap. From the vacuum, the 4 functionals' (0/-1) levels span 0.12 eV, or 5% of HSE06's gap.", "states": [{"charge": 1, "method": "HSE06", "net_spin_μB": 0, "structure": "One F lies 1.13 Å beyond the sheet's outer plane of atoms, in line with a site of As along the normal, with 1 As at 1.74 Å. The sheet bends by 0.4 Å across the cell.", "Bader_charges_e": ["F -0.69"], "one_electron_levels_in_the_gap_eV": {"HSE06": ["1.73: empty, 97% on As", "2.08: empty, 97% on As"], "r²SCAN+rVV10 with spin–orbit coupling": ["1.21 (×2): empty", "1.58 (×2): empty"]}, "charge_correction_eV": 0.71, "nearest_atoms": ["F 0.00 0.00 1.47", "As 0.00 0.00 -0.27", "As 0.00 2.30 -1.05", "As 1.99 -1.15 -1.05", "As -1.99 -1.15 -1.05", "As 1.80 3.07 0.46", "As -1.79 3.07 0.46", "As -1.76 -3.09 0.46", "As -3.56 0.02 0.46", "As 1.77 -3.09 0.47", "As 3.56 0.02 0.46"], "next_states_found": [{"higher_by_eV": {"HSE06": 0.92}, "net_spin_μB": 0, "structure": "One F lies 1.64 Å beyond the sheet's outer plane of atoms, leaning from its nearest atom, with 1 As at 1.77 Å. Of the host's atoms, these have drawn apart: As–As from 2.47 to 3.39 Å. The sheet bends by 0.4 Å across the cell."}]}, {"charge": 0, "method": "HSE06", "net_spin_μB": 1, "structure": "One F lies 1.56 Å beyond the sheet's outer plane of atoms, leaning from its nearest atom, with 1 As at 1.81 Å. The sheet bends by 0.3 Å across the cell.", "largest_moments_μB": ["As 0.53", "As 0.15", "F 0.07"], "Bader_charges_e": ["F -0.72"], "one_electron_levels_in_the_gap_eV": {"HSE06": ["1.23: down, empty, 93% on As, 7% on F"], "r²SCAN+rVV10 with spin–orbit coupling": ["0.66: empty"]}, "nearest_atoms": ["F 0.00 0.00 2.48", "As 1.02 -0.59 1.11", "As -0.72 2.53 0.95", "As -2.55 -0.65 0.95", "As 1.08 1.42 -0.31", "As -0.69 -1.64 -0.31"]}, {"charge": -1, "method": "HSE06", "net_spin_μB": 0, "structure": "One F lies 1.42 Å beyond the sheet's outer plane of atoms, leaning from its nearest atom, with 1 As at 1.99 Å. The sheet bends by 0.3 Å across the cell.", "Bader_charges_e": ["F -0.78"], "one_electron_levels_in_the_gap_eV": {"HSE06": ["0.56: filled, 93% on As, 7% on F"], "r²SCAN+rVV10 with spin–orbit coupling": []}, "charge_correction_eV": 0.76, "nearest_atoms": ["F 0.00 0.00 2.37", "As 1.39 -0.80 1.19", "As -2.18 -0.86 1.02", "As -0.34 2.32 1.02", "As -0.31 -1.80 -0.29", "As 1.40 1.17 -0.29", "As -2.09 1.21 -0.32"], "next_states_found": [{"higher_by_eV": {"HSE06": 0.01}, "net_spin_μB": 0, "structure": "One F lies 1.29 Å beyond the sheet's outer plane of atoms, in a hollow, with 3 As at 2.36, 2.38 and 2.40 Å. The sheet bends by 0.3 Å across the cell."}]}], "lowest_neutral_shapes_of_the_search": [{"method": "r²SCAN+rVV10, roughly, in the small cell", "above_the_lowest_eV": 0.0, "net_spin_μB": 1, "structure": "One F lies 1.51 Å beyond the sheet's outer plane of atoms, leaning from its nearest atom, with 1 As at 1.83 Å."}, {"method": "r²SCAN+rVV10, roughly, in the small cell", "above_the_lowest_eV": 0.46, "net_spin_μB": 1, "structure": "One As lies 1.38 Å inwards from a site of As, with 1 F at 1.80 Å and 3 As at 2.50 and 2.53 (×2) Å. One F lies 1.80 Å beyond the sheet's outer plane of atoms, in line with a site of As on the sheet's far side along the normal, with 1 As at 1.80 Å. The sheet bends by 0.3 Å across the cell."}, {"method": "r²SCAN+rVV10, roughly, in the small cell", "above_the_lowest_eV": 0.67, "net_spin_μB": 1, "structure": "One As lies 0.81 Å outwards and 0.73 Å sideways from a site of As, with 1 F at 1.78 Å and 2 As at 2.50 Å. From it, that site's other neighbours are 1 As at 3.70 Å. One F lies 1.29 Å outwards and 1.00 Å sideways from a site of As, with 1 As at 1.78 Å. The sheet bends by 0.2 Å across the cell."}], "run_times": ["r²SCAN+rVV10 single point in our DFT code (32 atoms): 14 s on 4 vCPUs (AMD EPYC).", "r²SCAN+rVV10 rough relaxations of the search, up to eight in turn, in our DFT code, 17 runs (33 atoms): 161 to 1,204 s each on 4 vCPUs (AMD EPYC, Intel Xeon).", "relaxations with a learned potential, and not DFT (33 atoms): 10 s on one shared H100.", "relaxations with the learned potential PET-MAD, and not DFT (33 atoms): 80 s on 16 vCPUs (AMD EPYC).", "r²SCAN+rVV10 single point in our DFT code, 5 runs (72 to 73 atoms): 27 to 98 s each on 16 vCPUs (AMD EPYC, Intel Xeon).", "r²SCAN+rVV10 relaxation in our DFT code, 9 runs (73 atoms): 111 to 763 s each on 16 vCPUs (AMD EPYC, Intel Xeon).", "HSE06 single point in our DFT code (72 atoms): 10 s on one H200.", "HSE06 relaxation in our DFT code, 3 runs (73 atoms): 139 to 923 s each on 16 vCPUs (AMD EPYC, Intel Xeon).", "HSE06 relaxation in our DFT code, 6 runs (73 atoms): 18 to 39 s each on one H100.", "HSE06 search for a lower electronic state in our DFT code, 4 runs (73 atoms): 35 to 41 s each on one H100.", "r²SCAN+rVV10 search for a lower electronic state in our DFT code, 3 runs (73 atoms): 140 to 403 s each on 16 vCPUs (AMD EPYC, Intel Xeon).", "screened hybrid single point in our DFT code (72 atoms): 25 s on one H100.", "screened hybrid single point with a search for a lower electronic state in our DFT code, 3 runs (73 atoms): 40 to 83 s each on one H100.", "rev-vdW-DF2 single point in our DFT code (72 atoms): 40 s on 16 vCPUs (Intel Xeon).", "rev-vdW-DF2 relaxation with a search for a lower electronic state in our DFT code, 3 runs (73 atoms): 100 to 389 s each on 16 vCPUs (Intel Xeon).", "r²SCAN+rVV10 spin–orbit single point in our DFT code (72 atoms): 17 s on one H200.", "r²SCAN+rVV10 spin–orbit single point with a search for a lower electronic state in our DFT code, 3 runs (73 atoms): 12 to 31 s each on one H100."]}